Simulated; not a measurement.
{"formula": "La2NiO4", "space_group": "I4/mmm", "property": "magnetic ordering temperature, exchange couplings and magnons", "method": {"name": "r²SCAN linear response, with a classical Monte Carlo", "program": "The DFT code and UppASD 6.0.2"}, "notes": ["The spins are turned slightly, with all the electrons free to relax, and the energy is mapped on E = −Σ J e·e over pairs of unit vectors, so a positive J favours parallel spins.", "The magnons are from linear spin-wave theory without anisotropy.", "The response leaves out the U with which the crystal was relaxed.", "The Curie–Weiss temperature is much rougher than an ordering temperature, and can have the wrong sign where couplings compete.", "A coupling's neighbours are the number of such pairs that an atom of its first site has, on average.", "With the same couplings, quantum spins S would have mean-field and Curie–Weiss temperatures (S + 1)/S times as large as these classical ones.", "The remaining notes are on the crystal's structure and ground state.", "A measured crystal that otherwise matches it is reported with a distortion to a lower symmetry, which the calculated one lacks.", "A real form can lie above another if it is made at high pressure or temperature. DFT can also misrank two forms, as r²SCAN puts rutile above anatase, and hcp Co above bcc.", "In our tests on oxides of divalent Mn or Ni, the gap in r²SCAN with a U was mostly too narrow, by up to 1.8 eV.", "r²SCAN+U can choose the wrong magnetic order, or give one to a crystal that really has none."], "caution": "Some of these results are doubtful; see the notes after them.", "values": {"neel_temperature_K": 254, "mean_field_temperature_K": 569, "curie_weiss_temperature_K": -522, "model_keeps_the_order": true, "magnon_bandwidth_meV": 167, "fastest_magnon_speed_km_per_s": 70, "slowest_magnon_speed_km_per_s": 1.3, "mean_spins_with_what_they_induce_μB": {"Ni": 1.83}, "chief_couplings": [{"pair": "Ni–Ni", "distance_Å": 3.89, "neighbours": 4, "spins": "opposed", "J_meV": -35.2}, {"pair": "Ni–Ni", "distance_Å": 5.5, "neighbours": 4, "spins": "parallel", "J_meV": 0.19}, {"pair": "Ni–Ni", "distance_Å": 6.83, "neighbours": 8, "spins": "half opposed", "J_meV": 0.02}, {"pair": "Ni–Ni", "distance_Å": 7.77, "neighbours": 4, "spins": "parallel", "J_meV": 1.4}]}, "measured": ["The measured magnetic order is antiferromagnetic, for the crystal whose published structure has space group Cmce (quoted by Sakurai and Takano, arXiv:2603.17657, 2026).", "The measured Néel temperature is about 320 K, in a field of 1 T, by SQUID magnetometry, on a single crystal, for the crystal whose published structure has space group Cmce (Petsch et al., arXiv:2304.02546, 2023).", "A real order can be non-collinear, or repeat over a longer distance than any of the few arrangements that are calculated.", "Measured on La2NiO4 (phase not stated): Curie-Weiss temperature -500 K (approximate, high-temperature Curie-Weiss fit, magnetic susceptibility).", "Measured on La2NiO4 (phase not stated): Curie-Weiss temperature -500 K (approximate, from high-temperature Curie-Weiss region above 200 K).", "Measured on La2NiO4 (orthorhombic Bmab, Cmce): Néel temperature 327 K (oxygen excess near zero, sample dependent)."], "structure": {"cell": {"a": 3.887, "c": 12.509}, "sites": [["La", "4e", 0, 0, 0.3637], ["Ni", "2a", 0, 0, 0], ["O", "4c", 0, 0.5, 0], ["O", "4e", 0, 0, 0.1776]], "relaxed_in": "r²SCAN+U (U = 2.4 eV on Ni)", "starting_structure": "a calculated one from the Materials Project"}, "ground_state": {"method": "r²SCAN+U", "program": "dft", "energy_above_hull_meV_per_atom": 16, "magnetic_order": "antiferromagnetic"}, "notes_on_the_results": {"notes": ["In this calculation it is an insulator.", "All of one atom's couplings add up to: Ni +147 meV. In such a sum each counts as positive where it favours this order. The model fades them out between 7 and 14 Å, and each sum is of the faded ones, though the chief couplings are given whole. In the model, parallel spins lie 141 meV per spin above this order, with the structure held.", "In the model this order is stable against every small turn, so no spiral, canting or other order lies lower.", "In one direction its order has next to no stiffness, since its layers or chains are hardly coupled or since couplings cancel, and a lone layer or chain of such spins never quite orders. So the Monte Carlo's figure is only an estimate: the temperature at which the order spreads across the finite sample that was simulated, or across one of its layers. Whether and where the real crystal orders would depend on its anisotropy and on quantum fluctuations, which are left out.", "The response is on a k-mesh of 162 points, with a smearing of 0.05 eV.", "For Cr, Mn, Fe and Ni, r²SCAN's couplings are usually too strong (judging by Alaei et al., arXiv:2504.15764). Classical spins order too low, which partly hides that in the temperature.", "The remaining notes are on the crystal's structure and ground state.", "The ground state's band gap isn't given, since it didn't pass our checks.", "Another structure of this formula, a measured one (COD 1006044) in space group Cmce, lies 6 meV per atom below the crystal."]}, "run_times": {"this_property": ["r²SCAN single point (14 atoms, 96 k-points, spin-polarised, light settings): 12 s on 4 vCPUs (AMD EPYC).", "r²SCAN single point with exchange couplings (14 atoms, 162 k-points, spin-polarised): 1.8 min on 16 vCPUs (Intel Xeon).", "UppASD, classical Heisenberg Monte Carlo temperature scan with the model's ground state and spin waves (2 spins and 118 couplings per cell, supercells of some thousands of spins): 3.0 min on 2 vCPUs (AMD EPYC).", "Together these used 36 vCPU-minutes."]}}